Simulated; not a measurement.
{"formula": "Ta2Cu", "space_group": "I4/mcm", "property": "Bader charges", "method": {"name": "r²SCAN, with Bader's analysis of the density", "program": "our DFT code", "known_error": "In our tests on over 100 crystals, our DFT code's and VASP's mean charges of an element differed by 0.01 e in the median, and by about 0.3 e at most, in perchlorates, where our DFT code's match a calculation with all the electrons."}, "notes": ["A Bader charge is not an oxidation state: in a salt it's usually smaller, and in an alloy it also counts how the atoms share the space.", "Our own script averages the atoms' charges, and gives any maximum of the density on a bond between two like atoms of a non-metal or metalloid to those atoms.", "Electrons between the atoms, as in an electride, count as an atom's unless the density has a maximum there.", "The values leave out spin–orbit coupling."], "structure": {"cell": {"a": 6.295, "c": 4.8}, "sites": [["Ta", "8h", 0.1557, 0.6557, 0], ["Cu", "4a", 0, 0, 0.25]], "relaxed_in": "r²SCAN", "starting_structure": "a calculated one from the Alexandria database"}, "values": {"mean_charges_e": {"Ta": 0.58, "Cu": -1.15}, "mean_basin_volumes_Å3": {"Ta": 16.6, "Cu": 14.3}}, "ground_state": {"method": "r²SCAN", "program": "our DFT code", "energy_above_hull_meV_per_atom": 35, "magnetic_order": "none"}, "run_times": {"this_property": ["Our DFT code, r²SCAN single point with Bader charges (6 atoms, 10×10×10 k-mesh): 26 s on 4 vCPUs (AMD EPYC)."]}}